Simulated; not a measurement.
{"property": "adsorption energy", "adsorbate": "EtOH", "adsorbate_name": "ethanol", "adsorbate_formula": "C2H6O", "surface": "bare W(110)", "series": ["Adsorption of water and the alcohols, ROH, on bare W(110), changing the group R", "Adsorption of ethyl compounds, EtX, on bare W(110), changing the head group X", "Adsorption of EtOH on the close-packed faces of bare metals, changing the metal", "Adsorption of EtOH on the metals, nitrides and oxides that meet in selective deposition, changing the surface"], "definition": "The energy of the slab with one adsorbate, less those of the relaxed clean slab and the free adsorbate, so that a negative one means binding. It has no zero-point, thermal or spin–orbit term.", "method": "Plane-wave PAW DFT, with a dipole correction and Gaussian smearing of 0.2 eV, extrapolated to none. r²SCAN+rVV10 relaxed the slabs at a cutoff of 570 eV with a Γ-centred 3×3 mesh. rev-vdW-DF2 and vdW-DF2 each relaxed the lowest structure and its references again, with no search of its own (so a looser form may be lower in it) and with the slab scaled to its own lattice, at 510 eV (570 for vdW-DF2). The free adsorbate is in a box, at Γ with 0.01 eV of smearing, relaxed from a conformer that the learned potential OrbMol chose. The DFT code's cutoffs are the middle of a smooth edge, and its single points have its search for lower electronic states. The slab's runs have no spin.", "slab": "The slab was cut from the bulk crystal, with 4 atomic layers. The lowest 2 are held at the bulk's places. Its cell has 64 W, and one adsorbate on one side, which is 0.88 per nm².", "search": "The learned potential PET-MAD with D3 and another learned potential proposed poses from 240 starts and 60 further moves. DFT took a few steps in 10 trials, and went on to relax 4. The search was for the whole molecule, and didn't look for its reactions, whose products may lie much lower. Starts were put in contact, so a barrier may lie between the gas and a structure here.", "known_errors": "Against 16 measured energies of NH₃ and small organic molecules on Cu, Ag, Au and Pt, r²SCAN+rVV10 failed our check. It missed them by 0.22 eV on average (31% of their mean), always binding too strongly, and changes between like cases by 0.22 eV (42%). The other methods' errors in the energies were 11% in rev-vdW-DF2, 34% in vdW-DF2 and 55% in RPBE (4 cases). Against the RPA on its own structures, on Cu, Ru, Mo and TiN, r²SCAN+rVV10 bound molecules more strongly by 0.42 eV on average (44%, in 38 cases), and atoms and radicals by 0.45 eV (12%, in 17). rev-vdW-DF2 did so by 21% and 13%. In 70 random cases, two searches that were at least as thorough as this one differed by over 0.05 eV in five (by up to 1.2 eV, or about 50%), and in a sixth only one of them found a minimum with the molecule whole. So a lower structure is missed in a few per cent or more. In 25 cases, 1.3 to 2 times the area moved the energy by 0.02 eV on average (1%), and 0.19 at most. On ten metallic faces two more held layers moved CO's and O's energies by 0.06 eV on average (2%), and by 0.13 at most.", "adsorption_energy_eV": {"r²SCAN+rVV10": -1.14, "rev-vdW-DF2": -0.97, "vdW-DF2": -0.74}, "agreement": "The 3 functionals agree on the sign. They span 0.40 eV, or 35% of r²SCAN+rVV10's value.", "log10_of_the_desorption_rate_per_s": {"about": "Only an estimate, which takes the binding energy for the barrier. Its prefactor of 1e16 per second is assumed, and could be off by two or three powers of ten. Each 0.1 eV of error in the energy is about another, and r²SCAN+rVV10 mostly binds too strongly, so the true rate is probably higher, and may lie outside the range. A reaction may come first.", "150 °C": {"r²SCAN+rVV10": 2, "range_over_the_functionals": [2, 7]}, "300 °C": {"r²SCAN+rVV10": 6, "range_over_the_functionals": [6, 9]}}, "in_r²SCAN+rVV10": {"geometry": {"about": "A bond here is a distance within 0.4 Å of the sum of two covalent radii, or 0.3 Å with H.", "binding": "Its O is bonded to 1 W of the surface.", "bonds_to_the_surface": {"adsorbate O (which had bonds to 1 C and 1 H) to surface W": {"ang": [2.2], "bond_index_ICOBI": [0.32]}}, "height_of_its_lowest_O_over_the_outermost_W_ang": 2.31, "its_most_changed_bonds_free_and_adsorbed_ang": {"C–O": [[1.426, 1.458]]}, "angles_free_and_adsorbed_deg": {"at its bonded O": [[108.3], [111.5]]}, "largest_move_in_the_slab_but_for_H_ang": {"W": 0.12}, "shortest_distance_to_its_periodic_images_ang": 8.03}, "parts_of_the_energy_eV": {"straining_the_slab": 0.11, "straining_the_adsorbate": 0.05, "joining_the_two_in_those_shapes": -1.3}, "rVV10's_term_within_the_whole_eV": -0.31, "bader_charges_e": {"net_on_the_adsorbate's_atoms": 0.0, "at_its_closest_bonds_before_and_after": {"adsorbate O (which had bonds to 1 C and 1 H)": [-1.11, -1.18], "surface W": [-0.06, 0.23]}}, "dipole_of_the_free_adsorbate_debye": 1.54, "work_function_clean_and_covered_eV": [4.99, 3.98], "d_band_centre_of_the_clean_site_from_the_fermi_level_eV": {"W": 0.0}, "structure": {"about": "In Å, from the slab's nearest atom, with z along the outward normal.", "cell_ang": [[10.951, 0.0, 0.0], [-3.65, 10.325, 0.0], [0.0, 0.0, 28.0]], "adsorbate": ["C 0.71 -1.78 3.60", "C -0.39 -0.82 3.24", "O 0.03 0.11 2.20", "H 1.61 -1.26 3.94", "H 0.98 -2.41 2.74", "H 0.37 -2.44 4.40", "H -1.26 -1.32 2.82", "H -0.71 -0.21 4.09", "H 0.76 0.66 2.49"], "nearest_atoms_of_the_slab": ["W 0.00 0.00 0.00", "W 0.91 -2.59 -0.14", "W -1.83 -2.59 -0.13", "W 2.76 0.02 -0.14", "W 1.84 2.60 -0.12", "W -0.90 2.60 -0.13", "W -2.75 -0.01 -0.14", "W 3.65 -2.57 -0.12", "W 1.83 -5.16 -0.12", "W -0.91 -5.16 -0.12"]}}, "as_the_other_functionals_relaxed_it": {"rev-vdW-DF2": {"lattice_longer_by_percent": 0.3, "bond_from_its_O_to_W_ang": 2.22}, "vdW-DF2": {"lattice_longer_by_percent": 2.7, "bond_from_its_O_to_W_ang": 2.31}}, "orbital_levels_from_the_vacuum_eV": {"about": "An empty level within 1.2 eV of the vacuum is left out.", "r²SCAN+rVV10": {"free_adsorbate": {"highest_filled": -6.51}}}, "runs_below": "They are those on the slab with its adsorbate, and any that ran out of memory. The references' had like inputs, and are left out with their warnings. The first steps were stopped after six on purpose, which the DFT code can call a failure.", "run_times": ["relaxations with a learned potential, and not DFT, 2 runs (73 atoms): 2 to 25 s each on one shared H100.", "anneals by molecular dynamics, and relaxations with a learned potential, and not DFT (73 atoms): 33 s on one shared H100.", "search for poses with the learned potential PET-MAD-S 1.6.0 and D3 (73 atoms): 894 s on 16 vCPUs (AMD EPYC).", "r²SCAN+rVV10 first steps from several poses in the DFT code, 3 runs (73 atoms): 696 to 1,370 s each on 8 vCPUs (AMD EPYC).", "r²SCAN+rVV10 relaxation, 4 runs (73 atoms): 135 to 1,225 s each on 8 vCPUs (AMD EPYC, Intel Xeon).", "run in the DFT code that needed more memory, 2 runs: 329 to 459 s each on 8 vCPUs (AMD EPYC).", "r²SCAN+rVV10 single point (73 atoms): 456 s on 16 vCPUs (AMD EPYC).", "r²SCAN+rVV10 single point, 2 runs (73 atoms): 299 to 315 s each on 8 vCPUs (AMD EPYC).", "rev-vdW-DF2 relaxation (73 atoms): 550 s on 8 vCPUs (AMD EPYC).", "rev-vdW-DF2 single point (73 atoms): 94 s on 8 vCPUs (AMD EPYC).", "vdW-DF2 relaxation (73 atoms): 504 s on 8 vCPUs (AMD EPYC).", "vdW-DF2 single point (73 atoms): 63 s on 16 vCPUs (AMD EPYC)."]}